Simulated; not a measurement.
{"formula": "CsAu", "space_group": "Pm-3m", "property": "relaxed structure and ground state", "method": {"name": "PBEsol", "program": "dft", "in_general": "The crystal is relaxed with density functional theory in a plane-wave PAW code, using PBEsol, a GGA functional, with spin. DFT starts from a learned potential's guess (PET-MAD or PET-OMat) where that lies near the starting structure, and from the starting structure too where the guess goes far. A few collinear magnetic orders are tried wherever a moment survives, and the relaxation keeps the starting symmetry unless such an order lowers it. All this is at 0 K, for perfectly ordered crystals, without zero-point energy, spin–orbit coupling, a Hubbard U or long-range dispersion forces."}, "structure": {"cell": {"a": 4.161}, "sites": [["Cs", "1a", 0, 0, 0], ["Au", "1b", 0.5, 0.5, 0.5]], "relaxed_in": "PBEsol", "starting_structure": "a measured one from the Crystallography Open Database", "before_relaxation": {"space_group": "Pm-3m", "cell": {"a": 4.258}, "sites": [["Cs", "1a", 0, 0, 0], ["Au", "1b", 0.5, 0.5, 0.5]]}}, "values": {"volume_Å3_per_atom": 36.03, "density_g_per_cm3": 7.6, "formation_energy_eV_per_atom": -0.172, "band_gap_eV": 0.79, "least_direct_gap_eV": 1.33, "magnetic_order": "none"}, "measured": ["Measured at 293 K: a = 4.258 Å (Zachwieja, Zeitschrift für anorganische und allgemeine Chemie 619, 1095, 1993; COD 1517937). The relaxed volume is 6.7% smaller."], "notes_on_the_results": {"notes": ["Relaxed CsAu: space group Pm-3m, 2 atoms in the primitive cell, 36.03 Å³ per atom, 7.60 g/cm³", "Neighbours: Cs has 8 Au at 3.60 Å and 6 Cs at 4.16 Å. Au has 8 Cs at 3.60 Å [cube].", "Formation energy: −0.172 eV per atom, from bcc Cs (space group Im-3m) and fcc Au (space group Fm-3m).", "Magnetism: no moments survive from a start with parallel spins.", "Band gap (PBEsol): 0.79 eV, indirect, from R to X. The least direct gap is 1.33 eV, at R."]}, "run_times": {"this_calculation": ["PBEsol single point (2 atoms, 108 k-points, spin-polarised): 1 s on 4 vCPUs (AMD EPYC).", "PBEsol relaxation, 2 runs (2 atoms): 2 s (9×9×9 k-mesh, 4 steps) and 3 s (108 k-points, 6 steps) on 4 vCPUs (AMD EPYC).", "PBEsol single point with band energies, 2 runs (2 atoms, 128 k-points): 1 s (bands at 50 k-points) and 1 s (bands at 5 k-points) on 4 vCPUs (AMD EPYC).", "Together these used 32 vCPU-seconds."]}}